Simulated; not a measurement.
{"formula": "YIrAs", "space_group": "I4_1md", "property": "electric field gradients and quadrupole couplings", "method": {"name": "r²SCAN", "program": "dft", "known_error": "These runs use's own PAW data, which differ from the ground state's."}, "notes": ["The gradients are for atoms at rest. Vzz is the tensor's principal value of largest size. A coupling is the size of eQVzz/h, for the isotope's tabulated quadrupole moment Q (Stone, IAEA, INDC(NDS)-0833, 2021).", "Spin–orbit coupling is left out, which can move the gradients at and beside Ir. In our tests it moved some heavy elements' by next to nothing, and Bi's in Bi₂Se₃ by over half."], "caution": "Some of these results are doubtful; see the notes after them.", "values": {"sites": {"Y": {"Vzz_1e21_V_per_m2": 2.76, "asymmetry": 0.34}, "Ir": {"Vzz_1e21_V_per_m2": 30.1, "asymmetry": 0.6, "Vzz_axis": "at right angles to c", "isotope": "191Ir", "quadrupole_coupling_size_MHz": 595, "highest_NQR_line_MHz": 315}, "As": {"Vzz_1e21_V_per_m2": 1.02, "asymmetry": 0.57, "isotope": "75As", "quadrupole_coupling_size_MHz": 7.7, "highest_NQR_line_MHz": 4.05}}}, "structure": {"cell": {"a": 3.995, "c": 15.093}, "sites": [["Y", "4a", 0, 0, 0], ["Ir", "4a", 0, 0, 0.4195], ["As", "4a", 0, 0, 0.5795]], "relaxed_in": "r²SCAN", "starting_structure": "a calculated one from the Alexandria database"}, "ground_state": {"method": "r²SCAN", "program": "dft", "energy_above_hull_meV_per_atom": 97, "magnetic_order": "none"}, "notes_on_the_results": {"notes": ["By Löwdin's projections in the DFT code, Ir's d orbitals hold 8.21 electrons, and dxy + dx²−y² − (dxz + dyz)/2 − dz² is −0.23, with z along the axis of Vzz. These counts move charge from anions to cations, so they compare only between sites with like neighbours, and to about 0.03 electron. A positive imbalance makes Vzz more positive, but uneven p orbitals, which aren't counted, often outweigh it.", "The gradient at Ir is less sure than the known error says.", "At Y and As, a coarser mesh of k-points may change the gradient by up to a quarter, or by 0.04 × 10²¹ V/m² where it is small."]}, "run_times": {"this_property": ["r²SCAN single point with electric field gradients (6 atoms, 3,456 k-points): 1.8 min on 4 vCPUs (Intel Xeon).", "r²SCAN single point with electric field gradients on a coarser k-mesh as a check (6 atoms, 1,728 k-points): 41 s on 4 vCPUs (Intel Xeon).", "r²SCAN single point (6 atoms, 800 k-points): 21 s on 4 vCPUs (AMD EPYC).", "Together these used 11 vCPU-minutes."]}}